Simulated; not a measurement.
{"formula": "Pa2I8Cl", "space_group": "C2/m", "property": "band gap", "method": {"name": "HSE06, without phonons or spin–orbit coupling", "program": "dft", "known_error": "We have no test on such magnets, and in our tests on four magnetic dioxides of actinides HSE06 missed the measured gap by 0.3 eV on average."}, "notes": ["Spin–orbit coupling, which is left out, splits a partly filled f shell, and may change this gap markedly.", "Coordinates of k are in the reciprocal axes of the conventional cell.", "The remaining notes are on the crystal's structure and ground state.", "Few compounds of Pa have been made, so a missing competing phase is likelier than usual.", "A partly filled 5f shell has several states in r²SCAN, and a calculation can end in one that is up to 0.1 eV per atom above the lowest, with another gap and another ranking of the magnetic orders.", "r²SCAN puts the filled 5f levels of protactinium too high and the empty ones too low, so the real gap may be much wider than r²SCAN's, as it was by 1.5 to 2 eV in our tests of three dioxides.", "r²SCAN+rVV10 can choose the wrong magnetic order, or give one to a crystal that really has none."], "caution": "The crystal's structure or ground state is in some doubt; see the notes after the results.", "values": {"band_gap_eV": 0.77, "gap_type": "direct", "valence_top_at": "zone-boundary point k = (0, 1, 0.5)", "conduction_bottom_at": "zone-boundary point k = (0, 1, 0.5)", "least_direct_gap_eV": 0.77, "band_gap_with_spin_orbit_eV": null, "sizes_of_the_largest_moments_within_atomic_spheres_μB": {"Pa": 0.48}}, "structure": {"cell": {"a": 9.587, "b": 13.037, "c": 8.725, "beta": 93.4}, "sites": [["Pa", "4i", 0.1154, 0, 0.2887], ["I", "4i", 0.196, 0, 0.63], ["I", "4i", 0.401, 0, 0.2021], ["I", "8j", 0.1028, 0.2224, 0.2815], ["Cl", "2a", 0, 0, 0]], "relaxed_in": "r²SCAN+rVV10", "starting_structure": "a calculated one from the Open Quantum Materials Database"}, "ground_state": {"method": "r²SCAN+rVV10", "program": "dft", "energy_above_hull_meV_per_atom": 72, "band_gap_eV": 0.38, "band_gap_with_spin_orbit_eV": 0.33, "magnetic_order": "ferromagnetic", "kind_of_order_is_decided_in_this_method": false}, "notes_on_the_results": {"notes": ["Both edges belong to the majority spin.", "The conduction bands are as low at the zone-boundary point k = (0, 0, 0.5), to within 0.01 eV.", "HSE06 with spin–orbit coupling isn't set up here for magnets. The change that the coupling makes in r²SCAN+rVV10 would leave a gap of 0.72 eV, but what it does to this partly filled shell there needn't hold in HSE06.", "The remaining notes are on the crystal's structure and ground state.", "The ground state's moments on protactinium are the spins alone, without the orbital moments that spin–orbit coupling brings. The real moments on protactinium, and their order, may be quite different, or they may vanish.", "The magnetic order is undecided, since the lowest states are too close to rank with confidence."]}, "run_times": {"this_property": ["HSE06 single point with band energies (11 atoms, 18 k-points, bands at 7 k-points, spin-polarised): 15 min on 16 vCPUs (Intel Xeon).", "HSE06 single point with band energies (11 atoms, 18 k-points, bands at 7 k-points, spin-polarised): 9.8 min on 32 vCPUs (Intel Xeon).", "PBEsol+U single point, 2 runs (11 atoms, 8 k-points, spin-polarised): 21 to 63 s each on 4 vCPUs (Intel Xeon).", "PBEsol+U search for the lowest filling of the orbitals (11 atoms, 8 k-points, spin-polarised, light settings): 4.8 min on 4 vCPUs (Intel Xeon).", "Together these used 9.5 vCPU-hours."]}}